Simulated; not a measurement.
{"formula": "LaNi8P2", "space_group": "C2/m", "property": "electric field gradients and quadrupole couplings", "method": {"name": "r²SCAN", "program": "our DFT code", "known_error": "In our tests on 74 crystals, 83 quadrupole couplings of various elements lay typically 10% from the measured ones, and within 25% four times in five, though small ones can be far off."}, "notes": ["The gradients are for atoms at rest. Vzz is the tensor's principal value of largest size. A coupling is the size of eQVzz/h, for the isotope's tabulated quadrupole moment Q (Stone, IAEA, INDC(NDS)-0833, 2021). A site's number counts its element's sites in the structure's order.", "The gradient at Ni1, Ni2, Ni3 and Ni4 is less sure than the known error says. In our repeats of gradients over 0.3 × 10²¹ V/m² that passed our other checks, our DFT code's and VASP's sizes differed by over a quarter at 17 of 48 sites of Ni and 12 of 44 of Ir, against 4% of all others."], "caution": "Some of these results are doubtful; see the notes after them.", "values": {"sites": {"La": {"Vzz_1e21_V_per_m2": -5.59, "asymmetry": 0.4, "Vzz_axis": "towards a neighbouring Ni", "isotope": "139La", "quadrupole_coupling_size_MHz": 27.8, "highest_NQR_line_MHz": 5.87}, "Ni1": {"Vzz_1e21_V_per_m2": -1.93, "asymmetry": 0.1, "isotope": "61Ni", "quadrupole_coupling_size_MHz": 7.56, "highest_NQR_line_MHz": 3.78}, "Ni2": {"Vzz_1e21_V_per_m2": -1.39, "asymmetry": 0.09, "isotope": "61Ni", "quadrupole_coupling_size_MHz": 5.45, "highest_NQR_line_MHz": 2.73}, "Ni3": {"Vzz_1e21_V_per_m2": 2.42, "asymmetry": 0.64, "isotope": "61Ni", "quadrupole_coupling_size_MHz": 9.47, "highest_NQR_line_MHz": 5.05}, "Ni4": {"Vzz_1e21_V_per_m2": 1.95, "asymmetry": 0.14, "isotope": "61Ni", "quadrupole_coupling_size_MHz": 7.64, "highest_NQR_line_MHz": 3.83}, "P": {"Vzz_1e21_V_per_m2": -1.8, "asymmetry": 0.22}}}, "structure": {"cell": {"a": 10.921, "b": 3.692, "c": 8.709, "beta": 128.47}, "sites": [["La", "2a", 0, 0, 0], ["Ni", "4i", 0.0394, 0, 0.392], ["Ni", "4i", 0.2366, 0, 0.8851], ["Ni", "4i", 0.3178, 0, 0.6384], ["Ni", "4i", 0.3386, 0, 0.3703], ["P", "4i", 0.4256, 0, 0.2082]], "relaxed_in": "r²SCAN", "starting_structure": "a calculated one, made by putting other elements into a structure from the Materials Project or the Crystallography Open Database and relaxing it with the learned potential PET-OMat"}, "ground_state": {"method": "r²SCAN", "program": "our DFT code", "energy_above_hull_meV_per_atom": 30, "magnetic_order": "none"}, "notes_on_the_results": {"notes": ["At Ni1, Ni2, Ni3, Ni4 and P, a coarser mesh of k-points may change the gradient by up to a quarter, or by 0.04 × 10²¹ V/m² where it is small."]}, "run_times": {"this_property": ["Our DFT code, r²SCAN single point with electric field gradients, 2 runs (11 atoms): 22 s (756 k-points) and 43 s (1,440 k-points) on 16 vCPUs (AMD EPYC)."]}}